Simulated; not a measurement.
{"formula": "Pr2(C2O4)3·6H2O", "space_group": "P-1", "property": "electric field gradients and quadrupole couplings", "method": {"name": "r²SCAN+rVV10", "program": "our DFT code", "known_error": "In our tests on 74 crystals, 83 quadrupole couplings of various elements lay typically 10% from the measured ones, and within 25% four times in five, though small ones can be far off."}, "notes": ["The gradients are for atoms at rest. Vzz is the tensor's principal value of largest size. A coupling is the size of eQVzz/h, for the isotope's tabulated quadrupole moment Q (Stone, IAEA, INDC(NDS)-0833, 2021). A site's number counts its element's sites in the structure's order.", "Our tests had no ²H. Where water or a CH₃, NH₃ or NH₄ group turns, a measured coupling is an average, and can be far smaller.", "Any hyperfine field from the 4f moments of Pr is left out.", "The remaining notes are on the crystal's structure and ground state.", "Pr is calculated as trivalent, with its 4f electrons held in the core, so their moment and levels are left out. Its PAW file is pslibrary's, regenerated with an added f projector that was set by agreement with VASP.", "Pr's filled 4f level can really lie above the anions' bands, and narrow the gap greatly.", "The gap in r²SCAN+rVV10 is usually too narrow, unless a real 4f level lies inside it."], "structure": {"cell": {"a": 5.966, "b": 7.54, "c": 8.871, "alpha": 97.94, "beta": 100.02, "gamma": 95.5}, "sites": [["Pr", "2i", 0.006, 0.3135, 0.292], ["H", "2i", 0.04, 0.3585, 0.879], ["H", "2i", 0.21, 0.6874, 0.2166], ["H", "2i", 0.3591, 0.7382, 1.0138], ["H", "2i", 0.3835, 0.9581, 0.2883], ["H", "2i", 0.417, 0.0923, 0.7975], ["H", "2i", 0.4644, 0.6432, 0.8774], ["C", "2i", 0.084, 0.0637, 0.9687], ["C", "2i", 0.121, 0.9801, 0.4861], ["C", "2i", 0.4456, 0.525, 0.5715], ["O", "2i", 0.0642, 0.6128, 0.209], ["O", "2i", 0.1337, 0.2227, 0.0397], ["O", "2i", 0.1554, -0.0003, 0.8508], ["O", "2i", 0.2028, 0.8526, 0.5433], ["O", "2i", 0.2167, 0.0802, 0.4073], ["O", "2i", 0.2312, 0.4873, 0.5541], ["O", "2i", 0.3231, 0.6528, 0.9173], ["O", "2i", 0.4229, 0.4011, 0.3065], ["O", "2i", 0.4228, 0.8714, 0.2067]], "relaxed_in": "r²SCAN+rVV10", "starting_structure": "a measured one from the Crystallography Open Database"}, "values": {"sites": {"Pr": {"Vzz_1e21_V_per_m2": null}, "H1": {"Vzz_1e21_V_per_m2": 3.8, "asymmetry": 0.12, "isotope": "2H", "quadrupole_coupling_size_MHz": 0.262, "highest_NQR_line_MHz": 0.205}, "H2": {"Vzz_1e21_V_per_m2": 3.57, "asymmetry": 0.13, "isotope": "2H", "quadrupole_coupling_size_MHz": 0.247, "highest_NQR_line_MHz": 0.193}, "H3": {"Vzz_1e21_V_per_m2": 3.64, "asymmetry": 0.13, "isotope": "2H", "quadrupole_coupling_size_MHz": 0.252, "highest_NQR_line_MHz": 0.197}, "H4": {"Vzz_1e21_V_per_m2": 3.4, "asymmetry": 0.13, "isotope": "2H", "quadrupole_coupling_size_MHz": 0.235, "highest_NQR_line_MHz": 0.184}, "H5": {"Vzz_1e21_V_per_m2": 3.56, "asymmetry": 0.14, "isotope": "2H", "quadrupole_coupling_size_MHz": 0.246, "highest_NQR_line_MHz": 0.193}, "H6": {"Vzz_1e21_V_per_m2": 3.73, "asymmetry": 0.11, "isotope": "2H", "quadrupole_coupling_size_MHz": 0.258, "highest_NQR_line_MHz": 0.2}, "C1": {"Vzz_1e21_V_per_m2": 3.79, "asymmetry": 0.27}, "C2": {"Vzz_1e21_V_per_m2": 3.74, "asymmetry": 0.25}, "C3": {"Vzz_1e21_V_per_m2": 3.78, "asymmetry": 0.31}, "O1": {"Vzz_1e21_V_per_m2": -14.3, "asymmetry": 0.77, "Vzz_axis": "at 88° to the line to its nearest atom, an H", "isotope": "17O", "quadrupole_coupling_size_MHz": 8.84, "highest_NQR_line_MHz": 2.43}, "O2": {"Vzz_1e21_V_per_m2": -12.2, "asymmetry": 0.53, "Vzz_axis": "at 88° to its shortest bond (to C)", "isotope": "17O", "quadrupole_coupling_size_MHz": 7.52, "highest_NQR_line_MHz": 2.15}, "O3": {"Vzz_1e21_V_per_m2": -11.7, "asymmetry": 0.55, "Vzz_axis": "at 88° to its shortest bond (to C)", "isotope": "17O", "quadrupole_coupling_size_MHz": 7.27, "highest_NQR_line_MHz": 2.07}, "O4": {"Vzz_1e21_V_per_m2": -12.6, "asymmetry": 0.45, "Vzz_axis": "at 86° to its shortest bond (to C)", "isotope": "17O", "quadrupole_coupling_size_MHz": 7.78, "highest_NQR_line_MHz": 2.25}, "O5": {"Vzz_1e21_V_per_m2": -11.7, "asymmetry": 0.63, "Vzz_axis": "at 88° to its shortest bond (to C)", "isotope": "17O", "quadrupole_coupling_size_MHz": 7.27, "highest_NQR_line_MHz": 2.05}, "O6": {"Vzz_1e21_V_per_m2": -11.0, "asymmetry": 0.78, "Vzz_axis": "at 90° to its shortest bond (to C)", "isotope": "17O", "quadrupole_coupling_size_MHz": 6.8, "highest_NQR_line_MHz": 1.86}, "O7": {"Vzz_1e21_V_per_m2": -13.6, "asymmetry": 0.8, "Vzz_axis": "at 86° to the line to its nearest atom, an H", "isotope": "17O", "quadrupole_coupling_size_MHz": 8.4, "highest_NQR_line_MHz": 2.3}, "O8": {"Vzz_1e21_V_per_m2": -12.1, "asymmetry": 0.47, "Vzz_axis": "at 87° to its shortest bond (to C)", "isotope": "17O", "quadrupole_coupling_size_MHz": 7.5, "highest_NQR_line_MHz": 2.16}, "O9": {"Vzz_1e21_V_per_m2": -13.7, "asymmetry": 0.75, "Vzz_axis": "at 90° to the line to its nearest atom, an H", "isotope": "17O", "quadrupole_coupling_size_MHz": 8.45, "highest_NQR_line_MHz": 2.33}}}, "ground_state": {"method": "r²SCAN+rVV10", "program": "our DFT code", "energy_above_hull_meV_per_atom": 32, "magnetic_order_without_4f_moments": "none"}, "notes_on_the_results": {"notes": ["In 10²¹ V/m², Vzz comes out as −8.25 (asymmetry 0.36) at Pr. That isn't given as a value, since the 4f electrons are frozen as a round shell, which leaves out their own gradient.", "By Löwdin's projections, O1's p orbital along the axis of Vzz holds 1.94 electrons, and the two across it 1.56 each on average; O7's p orbital along the axis of Vzz holds 1.93 electrons, and the two across it 1.57 each on average; O9's p orbital along the axis of Vzz holds 1.95 electrons, and the two across it 1.57 each on average. These counts move charge from anions to cations, so they compare only between sites with like neighbours, and to about 0.03 electron. In our tests such counts followed large changes of a gradient, but not always those of about 10%."]}, "run_times": {"this_property": ["Our DFT code, r²SCAN+rVV10 single point with electric field gradients (38 atoms, 112 k-points): 26 s on 16 vCPUs (AMD EPYC).", "Our DFT code, r²SCAN+rVV10 single point (38 atoms, 112 k-points): 34 s on 16 vCPUs (AMD EPYC).", "Together these used 16 vCPU-minutes."]}}